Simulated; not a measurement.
{"formula": "Sr3Ga2P4", "space_group": "C2/c", "property": "dielectric response", "method": {"name": "r²SCAN perturbation theory, at 0 K", "program": "dft", "known_error": "In our tests against measurements, in r²SCAN, electronic permittivities of main-group and closed-shell compounds were typically 4% too high (65 crystals), and static ones under 20 were 4% off (85, mostly measured at room temperature)."}, "notes": ["In our tests on crystals that have gaps under 1.5 eV and no Pb or Bi, the electronic permittivity was up to 40% off.", "The indices and the reflectance, at normal incidence, hold well below the gap and above the vibrations, and the polarisability is by Clausius and Mossotti's relation. A single permittivity is a mean over directions, and the single index and the reflectance follow from the mean electronic permittivity. The principal indices are listed lowest first, and the birefringence is their spread.", "Tensors have x along a and y in the plane of a and b, and a Born tensor is that of the atom at its site's listed position, with a row for each direction of the field. An element's sites are numbered in the structure's order.", "The listed frequencies are harmonic, at Γ and transverse, with each degenerate set given once. Stability away from Γ wasn't calculated.", "The remaining notes are on the crystal's structure and ground state.", "The gap in r²SCAN is typically 20 to 30% too narrow, by our tests."], "caution": "Some of these results are doubtful; see the notes after them.", "values": {"static_permittivity": 16.4, "electronic_permittivity": 8.18, "ionic_permittivity": 8.25, "refractive_index": 2.86, "principal_refractive_indices": [2.749, 2.874, 2.951], "birefringence": 0.202, "reflectance_below_the_gap": 0.232, "electronic_polarisability_Å3_per_formula_unit": 37.8, "static_permittivity_tensor": [[15.0, 0, 1.0], [0, 16.1, 0], [1.0, 0, 18.2]], "electronic_permittivity_tensor": [[7.64, 0, 0.22], [0, 8.71, 0], [0.22, 0, 8.18]], "born_charges_e": [{"site": "Sr1", "mean": 2.42, "tensor": [[3.23, 0, -0.17], [0, 1.76, 0], [0.47, 0, 2.26]]}, {"site": "Sr2", "mean": 2.55, "tensor": [[2.45, 0.3, -0.02], [0.35, 2.94, -0.13], [-0.14, -0.27, 2.26]]}, {"site": "Ga", "mean": 2.25, "tensor": [[1.74, 0.2, 0.23], [0.62, 2.75, 0.5], [0.2, -0.21, 2.25]]}, {"site": "P1", "mean": -3.06, "tensor": [[-3.29, 0.12, 0.13], [-0.1, -3.38, -0.29], [0.07, -0.22, -2.51]]}, {"site": "P2", "mean": -2.94, "tensor": [[-2.52, 0.08, -0.25], [-0.08, -3.19, -0.2], [-0.37, -0.2, -3.12]]}], "infrared_active_frequencies_cm-1": [71, 74, 89, 97, 105, 107, 113, 125, 142, 149, 152, 161, 182, 199, 234, 235, 255, 261, 276, 276, 292, 312, 326, 344], "permittivity_that_each_adds": [0.03, 1.48, 0.03, 0.0, 0.19, 0.0, 0.06, 0.31, 0.93, 0.06, 0.44, 0.13, 0.69, 0.08, 0.24, 0.72, 1.26, 0.26, 0.1, 0.74, 0.06, 0.12, 0.26, 0.06], "other_optical_frequencies_cm-1": [59, 79, 83, 93, 102, 103, 112, 124, 124, 125, 131, 135, 154, 168, 169, 176, 184, 236, 237, 258, 265, 281, 293, 306, 311, 331, 348], "highest_polar_longitudinal_frequency_cm-1": 358}, "structure": {"cell": {"a": 13.201, "b": 10.219, "c": 6.661, "beta": 90.41}, "sites": [["Sr", "4e", 0, 0.1003, 0.25], ["Sr", "8f", 0.1235, 0.3712, 0.5393], ["Ga", "8f", 0.2037, 0.1205, 0.9174], ["P", "8f", 0.1194, 0.3231, 0.0224], ["P", "8f", 0.1581, 0.0817, 0.5757]], "relaxed_in": "r²SCAN", "starting_structure": "a calculated one from the Materials Project"}, "ground_state": {"method": "r²SCAN", "program": "dft", "energy_above_hull_meV_per_atom": 0, "magnetic_order": "none"}, "notes_on_the_results": {"notes": ["The k-mesh may be coarse for the vibrations. It wasn't refined further, since a small error in their forces would change the static permittivity by under 4%.", "Of the 8.25 that the ions add to the mean permittivity, 1.48 comes from the vibration at 74 cm⁻¹ (kinetic energy 74% Sr and 17% Ga), 1.26 from that at 255 cm⁻¹ (75% P and 23% Ga) and 0.93 from that at 142 cm⁻¹ (45% Sr, 33% Ga and 23% P). The polar vibrations' mean frequency, weighted by what each adds and taken over inverse squares, is 132 cm⁻¹.", "The lowest optical vibration's kinetic energy is 96% Sr, and the highest one's 89% P.", "The structure's symmetry forbids piezoelectricity.", "The remaining notes are on the crystal's structure and ground state.", "Learned potentials relaxed some other structures of this formula and put them higher, and DFT didn't calculate them, so one may still be lower."]}, "run_times": {"this_property": ["r²SCAN DFPT Γ-point phonons, permittivity and Born charges with their ground state (18 atoms, 32 k-points, further k-points of its own for the field's response): 2.4 min on 16 vCPUs (AMD EPYC)."]}}